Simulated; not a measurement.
{"formula": "Ac2AsH2I", "space_group": "P-3m1", "property": "refractive index and optical absorption", "method": {"name": "r²SCAN by independent particles, moved to HSE06's gap, without excitons, local fields, phonons or spin–orbit coupling", "program": "dft", "known_error": "In our tests on 54 crystals with direct gaps over 1.2 eV, it missed the refractive index measured below the gap by 3% on average, while Abbe numbers were about a quarter too high, and absorption near the edge was often only half the measured."}, "notes": ["If p, d or f levels of I form a band edge, spin–orbit coupling mixes them, which can brighten a weak or forbidden transition, though not one that parity forbids.", "The onsets share the error of HSE06's gap. In our tests on 150 semiconductors to which it gave 1 to 4 eV, HSE06 missed the measured gap by 0.3 eV on average, and was up to about 1 eV too narrow in ionic ones.", "The remaining notes are on the crystal's structure and ground state.", "The gap in r²SCAN is typically 20 to 30% too narrow, by our tests."], "structure": {"cell": {"a": 4.361, "c": 9.03}, "sites": [["Ac", "2d", "1/3", "2/3", 0.2109], ["As", "1a", 0, 0, 0], ["H", "2d", "1/3", "2/3", 0.7533], ["I", "1b", 0, 0, 0.5]], "relaxed_in": "r²SCAN", "starting_structure": "a calculated one from the Alexandria database"}, "values": {"refractive_index_at_long_wavelengths": 2.66, "electronic_permittivity": 7.09, "refractive_index_at_589_nm": 2.98, "refractive_index_at_589_nm_by_polarisation": {"across c": 2.99, "along c": 2.97}, "birefringence_at_long_wavelengths": 0.005, "birefringence_at_589_nm": 0.026, "abbe_number": null, "onset_of_direct_absorption_at_1_per_μm_eV": 2.51, "onset_above_band_gap_eV": 0.34, "onset_of_direct_absorption_at_10_per_μm_eV": 2.63, "direct_absorption_at_589_nm_per_μm": 0, "efficiency_of_an_ideal_solar_cell_0.5_μm_thick_by_direct_absorption_percent": 11.0}, "ground_state": {"method": "r²SCAN", "program": "dft", "energy_above_hull_meV_per_atom": 0, "magnetic_order": "none"}, "notes_on_the_results": {"notes": ["Every transition is moved up by 0.24 eV, which makes the least direct gap 2.30 eV, as in HSE06. The band gap in HSE06 is 2.17 eV, and without phonons nothing is absorbed between the two.", "The transition across r²SCAN's least direct gap, at Γ, is weak: its Kane energy 2|p|²/m is 0.37 eV, as a mean over polarisations (0.00 across c and 1.1 along c). The first transition at that point whose mean Kane energy is 1 eV or more lies 0.38 eV higher.", "The polarisations' onsets lie close together: their spread, from where one reaches 1 per μm to where all do, is 0.07 eV.", "Up to 9 eV, the mean ε₂, smoothed by 0.1 eV, has peaks of 5.8 at 3.2 eV, 12 at 4.9 eV and 8.8 at 6.2 eV.", "The mean index rises by 0.5917 from 656 to 486 nm, for an Abbe number of 3.4, which doesn't count, since the crystal absorbs at or near those wavelengths.", "Sunlight (AM1.5G) offers 11.2 mA/cm² above the band gap of 2.17 eV, of which a film 500 nm thick on a mirror, with no reflection at its front, absorbs 6.5 by direct transitions. With only the radiative loss of a perfect absorber with that gap, a film's efficiency would be 11.0%."]}, "run_times": {"this_property": ["HSE06 single point with band energies (6 atoms, 81 k-points, bands at 5 k-points): 31 s on 16 vCPUs (Intel Xeon).", "r²SCAN single point with independent-particle optics, 2 runs (6 atoms, 144 k-points): 25 s (1 k-point for the optics, 36 empty bands) and 23 min (52 empty bands, k·p interpolation between the k-points) on 4 vCPUs (Intel Xeon).", "Together these used 1.7 vCPU-hours."]}}